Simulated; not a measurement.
{"formula": "Cs3UNp2S6", "space_group": "C2/m", "property": "relaxed structure and formation energy", "method": {"name": "r²SCAN+rVV10", "program": "dft", "known_error": "On compounds of Pa to Cm in our tests, with or without rVV10, it missed over 50 measured formation enthalpies by 0.07 to 0.08 eV per atom and 147 volumes by 2.2% on average."}, "notes": ["A learned potential took the relaxation's first steps, and DFT finished it. No distortion of lower symmetry was looked for, except any that an order of spins or orbitals brings, so the crystal may be unstable against one.", "The values with spin–orbit coupling rest on a further run, with no atom moved and the spins started along c. All the others leave it out. With Pa to Cm we haven't tested the coupling's effect on the formation energy against measurement, and it can differ much between functionals and between programs.", "The hull is built from a list of measured and predicted phases of these elements, in the same method. Most of those were relaxed by a learned potential and then loosely by DFT, which in a few left the potential's cell as it was.", "In our tests the cohesive energies of Th to Cm missed by up to 1 eV per atom.", "A label such as Cs1 counts that element's sites, in the structure's order.", "The formation energy is relative to bcc Cs, α-U, α-Np and orthorhombic S₈.", "Our list of phases has no other structure of this formula, so none was compared.", "A partly filled 5f shell has several states in r²SCAN, and a calculation can end in one that is up to 0.1 eV per atom above the lowest, with another gap and another ranking of the magnetic orders.", "The moments on uranium and neptunium are the spins alone, without the orbital moment, which opposes the spin and is usually as large or larger. The real moments on uranium and neptunium, and their order, may be quite different, or they may vanish.", "Uranium and neptunium have no stable isotopes, so this crystal is radioactive.", "r²SCAN+rVV10 can give a metal moments that are too large, or that the real one lacks, and can choose the wrong order."], "caution": "Some of these results are doubtful; see the notes after them.", "values": {"formation_energy_eV_per_atom": -1.875, "energy_above_hull_meV_per_atom": 0, "cohesive_energy_eV_per_atom": 4.93, "band_gap_eV": 0.0, "states_at_fermi_level_per_eV_per_atom": 0.13, "unenhanced_sommerfeld_coefficient_mJ_per_K2_per_mol_of_atoms": 0.3, "density_g_per_cm3": 5.96, "volume_Å3_per_atom": 30.25, "magnetic_order": "ferromagnetic", "kind_of_order_is_decided_in_this_method": false, "net_moment_μB_per_formula_unit": 11.0, "formation_energy_with_spin_orbit_eV_per_atom": -1.836, "band_gap_with_spin_orbit_eV": 0.0, "states_at_fermi_level_with_spin_orbit_per_eV_per_atom": 0.18, "dimensions_of_bonding": 3, "is_polar": false, "nearest_neighbours_Å": {"U–S": 2.82, "Np–S": 2.83, "Cs–S": 3.48}, "neighbours": {"Cs1": "6 S (4 at 3.49 and 2 at 3.50 Å)", "Cs2": "6 S (2 at 3.48 and 4 at 3.49 Å)", "U": "6 S (2 at 2.82 and 4 at 2.83 Å) [US₆ octahedron, angles 85 to 95°]", "Np": "6 S (2 at 2.83 and 4 at 2.84 Å) [NpS₆ octahedron, angles 85 to 95°]", "S1": "1 U at 2.82 Å, 2 Np at 2.84 Å and 3 Cs (2 at 3.49 and 1 at 3.50 Å)", "S2": "1 U at 2.83 Å, 2 Np at 2.83 and 2.84 Å and 3 Cs (1 at 3.48 and 2 at 3.49 Å)"}, "lowest_mixture_of_other_formulas": [{"formula": "CsNpS2", "space_group": "P6_3/mmc", "share_of_atoms": 0.667, "formation_energy_eV_per_atom": -1.926, "structure_is_from": "Alexandria"}, {"formula": "CsUS2", "space_group": "P6_3/mmc", "share_of_atoms": 0.333, "formation_energy_eV_per_atom": -1.758, "structure_is_from": "Alexandria"}], "energy_above_that_mixture_meV_per_atom": -5}, "structure": {"cell": {"a": 7.224, "b": 12.52, "c": 8.38, "beta": 106.67}, "sites": [["Cs", "2a", 0, 0, 0], ["Cs", "4g", 0, 0.3329, 0], ["U", "2d", 0, 0.5, 0.5], ["Np", "4h", 0, 0.1666, 0.5], ["S", "4i", 0.2302, 0, 0.6852], ["S", "8j", 0.2278, 0.3336, 0.6859]], "relaxed_in": "r²SCAN+rVV10", "before_relaxation": {"source": "a calculated one from the Alexandria database", "space_group": "C2/m", "cell": {"a": 7.136, "b": 12.36, "c": 8.426, "beta": 106.4}, "sites": [["Cs", "2a", 0, 0, 0], ["Cs", "4g", 0, 0.3328, 0], ["U", "2d", 0, 0.5, 0.5], ["Np", "4h", 0, 0.1666, 0.5], ["S", "4i", 0.2301, 0, 0.6807], ["S", "8j", 0.2252, 0.3349, 0.6804]]}}, "notes_on_the_results": {"notes": ["The states at the Fermi level are averaged over about 0.1 eV. Its bands overlap so little that this average may be what gives it most of them, so they and the Sommerfeld coefficient are only rough.", "Through its 6 S, U shares edges with 6 Np. Through its 6 S, Np shares edges with 3 U and 3 Np. That count leaves out Cs.", "The magnetic order is undecided, since an order that lay near or below parallel spins in rougher runs has no final run on this structure.", "It has no gap, as the valence and conduction bands overlap, by at least 0.18 eV. r²SCAN puts the filled 5f levels of uranium and neptunium too high and the empty ones too low, which can close a gap, and then makes its magnetic order unreliable.", "With spin–orbit coupling it has no gap, as the valence and conduction bands, of both spins together, overlap by at least 0.23 eV. Without it there is none, as they overlap by at least 0.18 eV. The two overlaps come from different k-points, so a change in them needn't all be the coupling's.", "Its bands, in r²SCAN+rVV10, touch or overlap only slightly, and that functional can close a real gap."]}, "run_times": {"relaxation_and_ground_state": ["The learned potential PET-OMat, first guess at the structure, which DFT may not use (12 atoms): 11 s on 4 vCPUs (AMD EPYC).", "r²SCAN+rVV10 single point (12 atoms, 30 k-points, spin-polarised): 94 s on 4 vCPUs (AMD EPYC).", "r²SCAN+rVV10 single point, 19 runs (spin-polarised): from 62 s (12 atoms, 180 k-points, light settings) to 83 min (24 atoms, 64 k-points) on 16 vCPUs, summing to 3.8 h.", "r²SCAN+rVV10 single point, 2 runs (24 atoms, spin-polarised): 31 min (90 k-points, light settings) and 81 min (144 k-points) on 32 vCPUs (Intel Xeon).", "r²SCAN+rVV10 relaxation (12 atoms, 108 k-points, spin-polarised, 5 steps): 6.2 min on 16 vCPUs (Intel Xeon).", "r²SCAN+rVV10 relaxation, 2 runs (24 atoms, 64 k-points, spin-polarised, 4 steps): 32 to 58 min each on 32 vCPUs.", "r²SCAN+rVV10 relaxation, with its SCF unconverged, 2 runs (24 atoms, 64 k-points, spin-polarised): 9.9 to 14 min each on 16 vCPUs (Intel Xeon).", "r²SCAN+rVV10 single point, with its SCF unconverged (24 atoms, 144 k-points, spin-polarised): 15 min on 16 vCPUs (Intel Xeon).", "r²SCAN+rVV10 single point with band energies, 4 runs (12 atoms, 280 k-points, spin-polarised): from 15 min (bands at 347 k-points) to 42 min (bands at 67 k-points) on 16 vCPUs, summing to 1.9 h.", "r²SCAN+rVV10 single point with density of states (12 atoms, 48 k-points, 384-point k-mesh for the density of states, spin-polarised): 8.8 min on 16 vCPUs (Intel Xeon).", "r²SCAN+rVV10+SOC single point with density of states, with its SCF unconverged (12 atoms, 48 k-points, 384-point k-mesh for the density of states): 42 min on 16 vCPUs (Intel Xeon).", "r²SCAN+rVV10+SOC single point with density of states (12 atoms, 48 k-points, 384-point k-mesh for the density of states): 77 min on 32 vCPUs (Intel Xeon).", "r²SCAN+rVV10+SOC single point with band energies, with its SCF unconverged (12 atoms, 48 k-points, bands at 17 k-points): 52 min on 16 vCPUs (Intel Xeon).", "r²SCAN+rVV10+SOC single point with band energies (12 atoms, 48 k-points, bands at 17 k-points): 40 min on 16 vCPUs (Intel Xeon).", "Together these used 291 vCPU-hours."]}}